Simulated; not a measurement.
{"material": "amorphous As₁₇Ge₁₄Se₅₇Te₁₂", "nominal_atomic_percent": {"As": 17.0, "Ge": 14.0, "Se": 57.0, "Te": 12.0}, "how_its_cells_were_made": "A learned potential (a NEP) cooled 6 melts of about 100 atoms (starting temperature 1200 K) at 0.7 K/ps, under 0.3 GPa, and another, PET-MAD, annealed them. VASP, in r²SCAN+rVV10 without spin, then relaxed each glass's atoms and volume at 0 K. The melts were cooled under a load, which was chosen to bring six trial glasses near their measured densities. So fast a quench leaves more disorder than a real glass has, and the composition may really crystallise or unmix.", "cell": "Number 5 of 6. One cell's values scatter about the glass's.", "atoms_in_the_cell": {"As": 16, "Ge": 14, "Se": 56, "Te": 12}, "structure": {"method": "A learned potential's quench, last relaxed in r²SCAN+rVV10 by our DFT code.", "cubic_cell_side_angstrom": 14.37, "positions_angstrom": {"As": [[5.69, 7.52, 10.77], [6.08, 2.28, 7.18], [6.5, 14.36, 13.48], [9.35, 6.81, 11.85], [11.72, 10.08, 4.61], [3.01, 4.72, 13.02], [7.02, 0.01, 10.0], [9.12, 5.15, 3.09], [6.42, 0.88, 3.76], [12.8, 13.2, 12.03], [5.51, 5.48, 6.94], [10.05, 9.95, 14.33], [1.94, 5.31, 7.99], [3.11, 14.1, 3.07], [0.68, 7.56, 10.2], [2.42, 0.48, 7.73]], "Ge": [[5.82, 10.95, 10.63], [4.86, 7.51, 4.19], [1.25, 10.32, 14.31], [11.36, 6.04, 10.63], [2.33, 10.33, 11.12], [10.62, 0.53, 0.09], [2.19, 2.7, 0.99], [9.16, 3.66, 6.31], [13.96, 0.29, 9.06], [13.45, 7.38, 4.82], [10.7, 4.17, 0.56], [11.7, 5.78, 7.54], [1.94, 9.03, 2.72], [8.04, 12.92, 1.7]], "Se": [[12.23, 9.5, 0.85], [7.18, 0.44, 6.02], [9.7, 5.96, 6.26], [5.84, 6.19, 12.81], [1.75, 0.02, 10.01], [3.82, 5.6, 5.14], [7.9, 1.21, 11.95], [13.51, 5.34, 6.06], [7.7, 3.65, 4.43], [2.57, 8.05, 11.73], [13.45, 12.55, 7.89], [11.88, 6.15, 14.23], [9.71, 11.58, 2.7], [5.19, 1.31, 9.19], [8.35, 4.46, 0.88], [4.19, 4.82, 8.83], [0.89, 0.39, 3.71], [7.62, 11.21, 9.15], [11.37, 4.11, 9.18], [6.14, 12.88, 3.11], [2.65, 8.46, 0.53], [5.66, 7.16, 2.0], [0.26, 10.42, 10.09], [9.89, 10.18, 6.22], [12.01, 7.66, 8.95], [11.16, 2.41, 6.07], [8.03, 3.05, 8.33], [8.54, 0.87, 1.28], [5.55, 7.82, 7.43], [3.86, 10.84, 9.35], [3.29, 0.57, 0.85], [4.16, 1.53, 4.29], [3.6, 4.6, 1.03], [8.37, 11.57, 4.94], [13.0, 5.46, 12.28], [4.31, 2.93, 12.14], [7.46, 12.18, 13.89], [8.99, 7.94, 0.78], [12.35, 0.86, 10.66], [0.98, 5.01, 10.16], [1.78, 7.73, 8.05], [13.56, 9.4, 6.06], [11.4, 7.81, 3.76], [6.83, 8.09, 5.41], [10.58, 13.07, 12.87], [3.57, 9.52, 4.36], [1.22, 3.02, 13.22], [0.74, 7.0, 3.17], [11.21, 3.91, 2.86], [2.58, 11.83, 12.96], [0.84, 11.08, 2.2], [11.22, 2.52, 13.3], [6.47, 4.05, 12.13], [4.56, 12.95, 6.2], [5.34, 13.29, 11.45], [6.11, 9.39, 12.33]], "Te": [[7.34, 9.13, 2.33], [2.06, 12.4, 6.73], [12.71, 13.26, 5.55], [10.2, 14.34, 5.81], [12.39, 14.28, 1.82], [8.0, 7.0, 9.63], [6.18, 11.1, 6.91], [10.19, 9.29, 11.74], [0.27, 1.97, 7.24], [13.41, 9.9, 12.9], [14.22, 14.04, 14.16], [0.78, 2.87, 3.15]]}}, "density": {"method": "The volume that VASP's r²SCAN+rVV10 gave after the learned potential's quench.", "known_error": "It was about 4% under the measured density in 32 chalcogenide glasses and films.", "g_per_cm3": 4.57}, "thermal_conductivity": {"method": "Calculated by the harmonic theory of Allen and Feldman, in r²SCAN+rVV10 without spin, by our plane-wave PAW DFT code. That relaxed the cell's atoms again at its volume, to 0.003 eV/Å, and found its force constants by perturbation theory, at 300 eV and Γ. They were interpolated to 4×4×4 wavevectors, with the long-ranged forces of the Born charges. A mode's diffusivity sums its couplings to the others by the heat flux, and we gave that sum's delta function a Gaussian's standard deviation of 0.38 meV, which is four spacings of the lower half of the modes. The modes have Bose–Einstein statistics, and the structure is frozen at every temperature. Anharmonicity, the long free paths of sound waves, any electrons' heat and a film's interfaces are left out.", "known_error": "It usually reads low, and it failed its check on changes. For about 35 chalcogenide glasses and films at room temperature, it gave a median of about 0.75 of the measured value, and 0.6 to 1.15 for eight in ten. Most bulk selenides read about 0.7, as did Ge₂Sb₂Te₅, the best-measured film, while one laboratory's films and two Te-rich glasses mostly read high. It followed the changes among bulk Ge–Ga–Se glasses, but among like tellurides it did worse than assuming none. Other temperatures are unchecked, and many such glasses soften or crystallise below 600 K.", "at_300_k_w_per_m_k": 0.143, "along_x_y_and_z_at_300_k_w_per_m_k": [0.147, 0.114, 0.168], "by_temperature_w_per_m_k": {"100 K": 0.13, "150 K": 0.137, "200 K": 0.14, "250 K": 0.142, "300 K": 0.143, "400 K": 0.144, "500 K": 0.144, "600 K": 0.145}}, "dielectric_response": {"method": "Perturbation theory in r²SCAN+rVV10 by our DFT code, on one shifted k-point, with the ions' part from the harmonic modes at Γ. One soft mode can dominate that part in a cell.", "known_error": "These weren't checked against measurements, and defect levels in a quenched cell's gap can inflate them. In 99 chalcogenide cells the electronic constant was a median 6% above that of a method in VASP, and the static one 9%. In this cell, the program warned that the k-points may be too few for this response.", "electronic_dielectric_constant": 8.78, "static_dielectric_constant": 14.0, "mean_born_charges_e": {"As": 1.87, "Ge": 2.47, "Se": -1.18, "Te": 0.15}}, "run_times": ["r²SCAN+rVV10 relaxation, perturbation theory with a field and Allen–Feldman sums in our DFT code (98 atoms): 1,197 s on 16 vCPUs (AMD EPYC)."]}